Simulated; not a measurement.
{"formula": "K2Ni(SO4)2·6H2O", "space_group": "P2_1/c", "property": "magnetic ground state among collinear orders", "method": {"name": "r²SCAN+U (U = 2.4 eV on Ni)", "program": "dft", "known_error": "On oxides and halides with a U in our tests, it told rightly whether a magnet has a net moment or is an antiferromagnet in 158 of 184, missed measured ordered moments by 0.3 μB on average, and gave an order to 10 of 11 that really have none. Its competing phases and elements may have used any of our builds. Put on one zero, their energies agreed within 0.13 meV per atom in nine of ten, but about one magnetic run in fifty ended in another state."}, "notes": ["The moments are spins alone, and a site's is that within a sphere whose radius is about 0.4 of its atom's shortest bond.", "In our tests on oxides of divalent Mn or Ni, the gap in r²SCAN with a U was mostly too narrow, by up to 1.8 eV."], "caution": "Some of these results are doubtful; see the notes after them.", "structure": {"cell": {"a": 6.132, "b": 12.101, "c": 8.921, "beta": 104.71}, "sites": [["K", "4e", 0.3449, 0.1569, 0.6357], ["Ni", "2a", 0, 0, 0], ["H", "4e", 0.0014, 0.6894, 0.6398], ["H", "4e", 0.0727, 0.5992, 0.7691], ["H", "4e", 0.0885, 0.123, 0.2518], ["H", "4e", 0.3181, 0.0862, 0.2174], ["H", "4e", 0.3292, 0.6448, 0.5278], ["H", "4e", 0.3408, 0.5571, 0.4012], ["S", "4e", 0.2768, 0.633, 0.0874], ["O", "4e", 0.035, 0.1145, 0.8317], ["O", "4e", 0.0537, 0.6712, 0.1047], ["O", "4e", 0.1644, 0.1118, 0.1687], ["O", "4e", 0.2496, 0.5713, 0.9411], ["O", "4e", 0.3016, 0.5664, 0.5005], ["O", "4e", 0.3846, 0.5593, 0.2185], ["O", "4e", 0.4266, 0.7298, 0.0894]], "relaxed_in": "r²SCAN+U (U = 2.4 eV on Ni)", "starting_structure": "a calculated one from the Materials Project"}, "values": {"magnetic_order": "ferromagnetic", "kind_of_order_is_decided_in_this_method": false, "net_moment_μB_per_formula_unit": 2.0, "magnetisation_T": 0.073, "site_moments_μB": {"Ni": 1.73}}, "ground_state": {"method": "r²SCAN+U", "program": "dft", "energy_above_hull_meV_per_atom": 0}, "notes_on_the_results": {"notes": ["The lowest orders that were compared lie within 1 meV per magnetic atom of each other, so in this method the crystal would order only below about 10 K, if at all, unless other pairs of spins couple more strongly.", "The magnetic order is undecided, since the lowest states are too close to rank with confidence. One of them has opposed spins and no net moment, and the values are for another.", "This is the lowest state found from seven collinear starts. With the full k-points, and relaxed only where that promised a gain, the best other state, in which the share of Ni–Ni pairs that are opposed is none at 6.13 Å and all at 7.52 Å, lies within 0.1 meV per Ni of it."]}}